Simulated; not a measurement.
{"formula": "BaGaGeH", "space_group": "P3m1", "property": "lattice thermal conductivity", "of": {"temperature_K": 300}, "method": {"name": "the phonons' Boltzmann equation with three-phonon, four-phonon and isotope scattering, and wave-like tunnelling between branches, on forces from r²SCAN", "program": "The DFT code, phono3py 4.13 and FourPhonon 1.3, with our own scripts for the force constants", "known_error": "In our test of r²SCAN near 300 K on 44 crystals that are bonded in three dimensions, it lay typically 13% above single crystals' measured values and 50% above polycrystals', and one in ten was off by a factor of 2. None of those was a metal or a magnet, or held hydrogen."}, "notes": ["The crystal is taken as perfectly ordered, and any mixing of its elements on one kind of site, as in a solid solution, would usually lower the conductivity, and greatly if their masses differ widely.", "The conductivity is a mean over directions, for the perfect lattice as it is at 0 K, whether or not that survives to this temperature.", "The force constants were fitted to the forces in 150 randomly displaced supercells, with Born charges found by perturbation theory with r²SCAN.", "The strongest bonds set the cubic forces' share, which says little of a loosely held atom.", "The carriers' medians are weighted by the heat that each mode carries, and that of the free path needn't be the product of the other two. These medians follow whichever modes still carry the heat, so more scattering can raise them.", "Branches are counted from the lowest at each wavevector.", "The phonons' mesh has 3,757 wavevectors, and a listed mode's share of the heat is that of all its equivalent wavevectors together. The modes nearest Γ also stand for the longer waves that the mesh misses, so their shares, and those of the lowest frequencies, depend on the mesh.", "Tunnelling between branches is in the conductivity, and is left out of the shares of the heat and of the medians.", "The grains' walls are taken to scatter every phonon. The values by axis within one grain include tunnelling.", "Hydrogen's zero-point motion is large, and its effect on the force constants is left out. In our test, r²SCAN gave LiH 1.5 times its measured conductivity, and NaH 3 times a pressed pellet's.", "Wavevectors q are in the reciprocal axes of the conventional cell."], "structure": {"cell": {"a": 4.326, "c": 5.252}, "sites": [["Ba", "1a", 0, 0, 0], ["Ga", "1b", "1/3", "2/3", 0.4523], ["Ge", "1c", "2/3", "1/3", 0.5525], ["H", "1b", "1/3", "2/3", 0.1246]], "relaxed_in": "r²SCAN", "starting_structure": "a calculated one from the Materials Project"}, "values": {"conductivity_W_per_m_K": 7.2, "conductivity_by_axis_W_per_m_K": {"a": 8.0, "b": 8.0, "c": 5.6}, "isotopically_pure_conductivity_W_per_m_K": 7.5, "conductivity_in_100_nm_grains_W_per_m_K": 5.1, "conductivity_by_axis_within_one_100_nm_grain_W_per_m_K": {"a": 5.7, "b": 5.7, "c": 3.8}, "frequency_below_which_heat_is_carried_in_100_nm_grains_cm-1": {"50%": 69, "90%": 129}, "percent_of_heat_by_the_lowest_three_branches_in_100_nm_grains": 74, "lattice_thermal_diffusivity_mm2_per_s": 4.8, "isochoric_heat_capacity_MJ_per_m3_K": 1.51, "heat_carriers": {"median_free_path_nm": 34, "median_speed_km_per_s": 2.0, "median_lifetime_ps": 16, "percent_of_heat_capacity_that_carries_half_the_heat": 3.9}, "frequency_below_which_heat_is_carried_cm-1": {"50%": 62, "90%": 119}, "percent_of_heat_by_frequency_cm-1": {"0 to 20": 8, "20 to 40": 16, "40 to 60": 22, "60 to 80": 26, "80 to 100": 11, "100 to 120": 7, "120 to 140": 4, "140 to 160": 0, "160 to 180": 2, "over 180": 4}, "percent_of_heat_by_branch": {"1": 23, "2": 29, "3": 28, "4": 5, "5": 4, "6": 5, "7 to 12": 6}, "modes_that_carry_the_most_heat": [{"branch": 3, "at": "q = (1/17, 0, 0)", "equivalent_wavevectors": 6, "frequency_cm-1": 24, "speed_km_per_s": 4.8, "lifetime_ps": 51, "percent_of_heat": 2.3}, {"branch": 2, "at": "q = (1/17, 0, 0)", "equivalent_wavevectors": 6, "frequency_cm-1": 15, "speed_km_per_s": 3.1, "lifetime_ps": 90, "percent_of_heat": 1.7}, {"branch": 2, "at": "q = (0, 1/17, 1/13)", "equivalent_wavevectors": 6, "frequency_cm-1": 16, "speed_km_per_s": 2.2, "lifetime_ps": 150, "percent_of_heat": 1.3}, {"branch": 3, "at": "q = (0, 0, 1/13)", "equivalent_wavevectors": 2, "frequency_cm-1": 17, "speed_km_per_s": 3.5, "lifetime_ps": 140, "percent_of_heat": 1.2}, {"branch": 1, "at": "q = (1/17, 0, 1/13)", "equivalent_wavevectors": 6, "frequency_cm-1": 17, "speed_km_per_s": 2.7, "lifetime_ps": 96, "percent_of_heat": 1.2}, {"branch": 3, "at": "q = (1/17, 0, 1/13)", "equivalent_wavevectors": 6, "frequency_cm-1": 28, "speed_km_per_s": 3.8, "lifetime_ps": 43, "percent_of_heat": 1.1}, {"branch": 2, "at": "q = (1/17, 1/17, 1/13)", "equivalent_wavevectors": 12, "frequency_cm-1": 29, "speed_km_per_s": 3.3, "lifetime_ps": 36, "percent_of_heat": 1.1}, {"branch": 1, "at": "q = (1/17, 0, 0)", "equivalent_wavevectors": 6, "frequency_cm-1": 13, "speed_km_per_s": 2.7, "lifetime_ps": 63, "percent_of_heat": 0.9}], "heat_capacity_weighted_anharmonic_linewidth_percent_of_frequency": 0.83, "cubic_forces_at_classical_thermal_displacements_percent_of_harmonic": 21, "four_phonon_percent_of_heat_carrying_phonons_scattering": 7, "tunnelling_percent_of_conductivity": 1}, "ground_state": {"method": "r²SCAN", "program": "dft", "energy_above_hull_meV_per_atom": 0, "magnetic_order": "none"}, "notes_on_the_results": {"notes": ["The conductivity would be 9% higher without four-phonon scattering, and 3% lower in the relaxation-time approximation.", "Our own correction for the longest sound waves, which phono3py's mesh samples poorly, gives 6% of the conductivity.", "By the fitted force constants, the lowest optical mode at Γ is 101 cm⁻¹, moving the atoms mostly perpendicular to c, with 51% of its kinetic energy on Ba, 25% on Ga and 25% on Ge; and the lowest mode of the waves that double the cell, at L, is 63 cm⁻¹, moving the atoms mostly perpendicular to c, with 61% of its kinetic energy on Ba, 20% on Ga and 19% on Ge. A mode can be low because its atoms are heavy, so these shares needn't show which atom is held most loosely.", "A separate calculation of its harmonic spectrum, by frozen waves, found no imaginary mode at its own wavevectors.", "The remaining notes are on the crystal's structure and ground state.", "At its size, the gap in r²SCAN is typically 20 to 40% too narrow, by our tests, and can be under half the real one."]}, "run_times": {"this_property": ["Drawing of randomly displaced supercells: 1 s on 4 vCPUs (Intel Xeon).", "r²SCAN single point, 148 runs: from 8 s (16 atoms, 16 k-points) to 27 s (24 atoms, 16 k-points) on 4 vCPUs, summing to 40 min.", "r²SCAN single point, 6 runs (32 atoms): from 11 s (18 k-points) to 14 s (3×3×3 k-mesh) on 16 vCPUs (AMD EPYC), summing to 75 s.", "r²SCAN DFPT permittivity and Born charges with their ground state (4 atoms, 525 k-points, 1,029-point k-mesh for the density and further k-points of its own for the field's response): 25 s on 16 vCPUs (AMD EPYC).", "phono3py and FourPhonon, phonon Boltzmann transport with three-phonon scattering and randomly sampled four-phonon processes, after a fit of force constants to given forces (4 atoms, 3,757 three-phonon q-points): 4.7 min on 16 vCPUs (AMD EPYC).", "Together these used 4.4 vCPU-hours."]}}